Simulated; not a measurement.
{"formula": "FeAu3", "space_group": "P4/mmm", "property": "magnetic ground state among collinear orders", "method": {"name": "r²SCAN", "program": "dft", "known_error": "On metals of V to Ni other than oxides and halides in our tests, it told rightly whether a magnet has a net moment or is an antiferromagnet in 82 of 96, made strong magnets' net moments 14% too large on average, and gave moments to 13 of 22 that have no magnetic order. Its competing phases and elements may have used any of our builds. Put on one zero, their energies agreed within 0.13 meV per atom in nine of ten, but about one magnetic run in fifty ended in another state."}, "notes": ["The moments are spins alone, and a site's is that within a sphere whose radius is about 0.4 of its atom's shortest bond.", "A label such as Au2 counts that element's sites, in the structure's order.", "The values with spin–orbit coupling rest on a further run, with no atom moved and the spins started along c. All the others leave it out.", "r²SCAN puts the magnetic metals Cr, Fe and Co too low in energy beside many of their compounds, so one that has been made can seem unstable, most of all where that element is among its competing phases.", "Plain r²SCAN's moments in the antiferromagnetic metals that we tested were about right where the measured ones are large, but 1 to 2 μB too high where those are about 2 μB or less. Plain r²SCAN also gives moments, small or large, to many metals that have no magnetic order."], "caution": "Some of these results are doubtful; see the notes after them.", "structure": {"cell": {"a": 2.853, "c": 8.046}, "sites": [["Fe", "1a", 0, 0, 0], ["Au", "1b", 0, 0, 0.5], ["Au", "2h", 0.5, 0.5, 0.2284]], "relaxed_in": "r²SCAN", "starting_structure": "a calculated one from the Alexandria database"}, "values": {"magnetic_order": "antiferromagnetic", "kind_of_order_is_decided_in_this_method": true, "net_moment_μB_per_formula_unit": 0.0, "site_moments_μB": {"Fe": [3.28, -3.28], "Au2": [0.03, -0.03]}, "with_spin_orbit": {"sizes_of_spin_moments_μB": {"Fe": 3.28}}, "without_it_on_the_same_k_points": {"sizes_of_spin_moments_μB": {"Fe": 3.29}}, "list_of_orders": [{"order": "the ground state's order (spins opposed in none of the Fe–Fe pairs at 2.85 Å and all at 8.05 Å)", "energy_meV_per_magnetic_atom": -11.6}, {"order": "spins opposed in none of the Fe–Fe pairs at 2.85 Å and half at 8.05 Å", "energy_meV_per_magnetic_atom": -1.7}, {"order": "parallel spins", "energy_meV_per_magnetic_atom": 0}, {"order": "spins opposed in 1/4 of the Fe–Fe pairs at 2.85 Å and none at 8.05 Å", "energy_meV_per_magnetic_atom": 72}, {"order": "spins opposed in all of the Fe–Fe pairs at 2.85 Å and all at 8.05 Å", "energy_meV_per_magnetic_atom": 257}]}, "measured": ["Measured on FeAu3 (alloy, Fm-3m): saturation moment per atom 0.725 μB."], "ground_state": {"method": "r²SCAN", "program": "dft", "energy_above_hull_meV_per_atom": 38}, "notes_on_the_results": {"notes": ["By their coarse meshes of k-points, the list's energies can be several meV off.", "The crystal's relaxation moved far from the starting structure.", "The crystal's relaxation began in space group Pmmm with 4 atoms in the primitive cell, and ended within 0.03 Å of the higher symmetry of space group P4/mmm.", "Spins are parallel out to 6.38 Å, and opposed in all of the Fe–Fe pairs at 8.05 Å and in none at 8.07 Å. The spins form alternating (001) layers, 8.0 Å apart.", "This is the lowest state found from 15 collinear starts. The list's distances and energies, per Fe, are from rougher runs with fewer k-points, on the structure relaxed from parallel spins. With the two compared states relaxed and with the full k-points, this state lies 9.5 meV per Fe below parallel spins. The list leaves out further states, from +124 up."]}}